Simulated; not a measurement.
{"formula": "SrRh2SnSb", "space_group": "P4/nmm", "property": "electric field gradients and quadrupole couplings", "method": {"name": "r²SCAN", "program": "dft", "known_error": "In our tests on 74 crystals, none a known magnet or with a U, 83 quadrupole couplings lay typically 10% from the measured ones, but small ones can be far off, and in four salts with nearly degenerate d orbitals Fe's Mössbauer splittings were mostly 1.6 to 3 times too large."}, "notes": ["The gradients are for atoms at rest. Vzz is the tensor's principal value of largest size. A coupling is the size of eQVzz/h, for the isotope's tabulated quadrupole moment Q (Stone, IAEA, INDC(NDS)-0833, 2021). A site's number counts its element's sites in the structure's order.", "Spin–orbit coupling is left out, which can move the gradients at and beside Sn and Sb. In our tests it moved some heavy elements' by next to nothing, and Bi's in Bi₂Se₃ by over half.", "The gradients are those of the magnetic state, whose order, uneven filling of the orbitals or slight distortion can give a site a gradient or an asymmetry that the structure's symmetry forbids. Where it makes a site's atoms differ, the largest is given. An NQR line leaves out the hyperfine field of that order, which would split it."], "caution": "Some of these results are doubtful; see the notes after them.", "structure": {"origin_choice": 2, "cell": {"a": 4.489, "c": 10.916}, "sites": [["Sr", "2c", 0.25, 0.25, 0.2479], ["Rh", "2a", 0.75, 0.25, 0], ["Rh", "2c", 0.25, 0.25, 0.6326], ["Sn", "2b", 0.75, 0.25, 0.5], ["Sb", "2c", 0.25, 0.25, 0.8723]], "relaxed_in": "r²SCAN", "starting_structure": "a calculated one from the Open Quantum Materials Database"}, "values": {"sites": {"Sr": {"Vzz_1e21_V_per_m2": 1.71, "asymmetry": 0.0, "isotope": "87Sr", "quadrupole_coupling_size_MHz": 12.6, "highest_NQR_line_MHz": 2.1}, "Rh1": {"Vzz_1e21_V_per_m2": -1.23, "asymmetry": 0.0}, "Rh2": {"Vzz_1e21_V_per_m2": -2.26, "asymmetry": 0.0}, "Sn": {"Vzz_1e21_V_per_m2": -11.0, "asymmetry": 0.0}, "Sb": {"Vzz_1e21_V_per_m2": -5.1, "asymmetry": 0.0, "Vzz_axis": "along c (towards a neighbouring Rh)", "isotope": "121Sb", "quadrupole_coupling_size_MHz": 66.9, "highest_NQR_line_MHz": 20.1}}}, "ground_state": {"method": "r²SCAN", "program": "dft", "energy_above_hull_meV_per_atom": 0, "magnetic_order": "antiferromagnetic", "kind_of_order_is_decided_in_this_method": false}, "notes_on_the_results": {"notes": ["By Löwdin's projections, Sb's p orbital along the axis of Vzz holds 1.13 electrons, and the two across it 1.13 each on average. These counts move charge from anions to cations, so they compare only between sites with like neighbours, and to about 0.03 electron. In our tests an imbalance of under 0.2 electron followed the gradient poorly.", "At Sr, Rh1, Rh2 and Sn, a coarser mesh of k-points may change the gradient by up to a quarter, or by 0.04 × 10²¹ V/m² where it is small.", "The remaining notes are on the crystal's structure and ground state.", "The magnetic order is undecided, since the lowest states are too close to rank with confidence. DFT often gives a metal weak moments that the real one lacks, so this one's may not be real."]}, "run_times": {"this_property": ["r²SCAN single point with electric field gradients, 2 runs (20 atoms, spin-polarised): 47 s (256 k-points) and 87 s (392 k-points) on 16 vCPUs (AMD EPYC).", "r²SCAN single point (20 atoms, 256 k-points, spin-polarised): 59 s on 16 vCPUs (AMD EPYC).", "Together these used 51 vCPU-minutes."]}}